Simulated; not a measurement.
{"formula": "Zr3O3N2", "space_group": "Cmcm", "property": "Seebeck coefficient against doping and temperature", "of": {"carriers": "electrons"}, "method": {"name": "Boltzmann equation at a constant relaxation time, on r²SCAN's bands with spin–orbit coupling", "program": "The DFT code and BoltzTraP2 26.3.1", "known_error": "In our only tests with gaps over 1 eV in r²SCAN, on three oxides and TiCoSb, whose gaps reach 2.2 eV, it fell short of all 14 measured coefficients, typically by a third. Our checks add no k-points between the lines that a note describes, so a value can occasionally be off by several times what they show, above all where many bands cross near an edge, as in a supercell."}, "notes": ["Each mass is that of one parabolic band with as many electrons and the same conductivity or Seebeck coefficient.", "The values without an axis are for grains of all orientations side by side.", "While one sign of carrier conducts, the coefficient depends on how the relaxation time changes with energy, and not on its length. The second set of values has scattering in proportion to the density of states, which in doped crystals missed measurements by more, nearly always falling short, and sometimes had the wrong sign.", "The highest power factor is sought among the dopings of 10¹⁷ to 10²¹ per cm³ that give the coefficient the carriers' own sign, and leave the Fermi level within 0.5 eV of the gap.", "Doping only moves the Fermi level in the static crystal's bands, which is crude at 10²¹ per cm³. Phonon drag and polarons are left out, and whether the crystal can be so doped or so heated isn't calculated.", "The remaining notes are on the crystal's structure and ground state.", "The gap in r²SCAN is typically 20 to 30% too narrow, by our tests."], "values": {"net_doping_per_cm3": [1e+18, 1e+19, 1e+20, 1e+21], "seebeck_coefficient_microvolt_per_K": {"300 K": [-563, -366, -185, -59], "600 K": [-666, -468, -275, -106], "900 K": [-719, -521, -325, -142]}, "seebeck_coefficient_with_scattering_by_density_of_states_microvolt_per_K": {"300 K": [-499, -303, -124, -46], "600 K": [-601, -404, -215, -74], "900 K": [-660, -462, -268, -98]}, "seebeck_coefficient_by_axis_microvolt_per_K": {"a": {"300 K": [-564, -367, -186, -60], "600 K": [-667, -469, -276, -105], "900 K": [-719, -521, -324, -141]}, "b": {"300 K": [-550, -354, -173, -71], "600 K": [-664, -466, -275, -118], "900 K": [-725, -527, -331, -152]}, "c": {"300 K": [-563, -367, -186, -49], "600 K": [-662, -464, -271, null], "900 K": [-717, -519, -323, null]}}, "conductivity_over_relaxation_time_1e18_per_ohm_m_s": {"300 K": [0.029, 0.29, 2.8, 24], "600 K": [0.026, 0.26, 2.6, 23], "900 K": [0.024, 0.24, 2.4, 22]}, "conductivity_over_relaxation_time_by_axis_1e18_per_ohm_m_s": {"a": {"300 K": [0.069, 0.69, 6.8, 60], "600 K": [0.064, 0.64, 6.3, 57], "900 K": [0.059, 0.59, 5.8, 53]}, "b": {"300 K": [0.0071, 0.071, 0.66, 5.4], "600 K": [0.0061, 0.061, 0.59, 5.5], "900 K": [0.0056, 0.056, 0.56, 5.3]}, "c": {"300 K": [0.0094, 0.094, 0.92, 7.7], "600 K": [0.0085, 0.085, 0.84, null], "900 K": [0.0077, 0.077, 0.76, null]}}, "fermi_level_above_the_conduction_band_bottom_eV": {"300 K": [-0.1, -0.04, 0.03, 0.18], "600 K": [-0.27, -0.15, -0.02, 0.17], "900 K": [-0.45, -0.27, -0.09, 0.14]}, "conductivity_mass_in_electron_masses": {"300 K": [0.99, 0.99, 1.0, 1.2], "600 K": [1.1, 1.1, 1.1, 1.2], "900 K": [1.2, 1.2, 1.2, 1.3]}, "seebeck_mass_in_electron_masses": {"300 K": [1.7, 1.7, 1.8, 2.0], "600 K": [1.9, 1.9, 1.9, 1.9], "900 K": [1.9, 1.9, 1.9, 1.9]}, "highest_power_factor_over_relaxation_time_1e10_W_per_m_K2_s": {"300 K": 11, "600 K": 29, "900 K": 45}, "doping_at_that_power_factor_per_cm3": {"300 K": 4e+20, "600 K": 5e+20, "900 K": 8e+20}, "seebeck_coefficient_at_that_power_factor_microvolt_per_K": {"300 K": -107, "600 K": -150, "900 K": -159}, "gap_of_these_bands_eV": 3.26}, "structure": {"cell": {"a": 4.048, "b": 10.643, "c": 10.646}, "sites": [["Zr", "4c", 0, 0.1909, 0.25], ["Zr", "8f", 0, 0.1434, 0.5577], ["O", "4c", 0, 0.753, 0.25], ["O", "8f", 0, 0.0436, 0.1156], ["N", "8f", 0, 0.2987, 0.0789]], "relaxed_in": "r²SCAN", "starting_structure": "a calculated one from the Materials Project"}, "ground_state": {"method": "r²SCAN", "program": "dft", "energy_above_hull_meV_per_atom": 7, "magnetic_order": "none"}, "notes_on_the_results": {"notes": ["The bands have a gap of 3.26 eV, against a gap of 3.26 eV without spin–orbit coupling.", "Within 0.3 eV of their bottom, the conduction bands have minima at the zone-boundary point k = (0, 1, 0) (one valley). Here k is in the reciprocal axes of the conventional cell. Valleys with a barrier of under 15 meV between them count as one. Where two bands cross, the interpolation can make the crossing look like a valley.", "The sums count the calculated bands' states within 1.2 eV of the band edges, with BoltzTraP2's limit on the Fermi function's argument (fd._FD_XMAX) set to 60. For the second set, our script finds the mean squared velocity at each energy in bins of 0.005 meV, on up to eight randomly shifted k-meshes.", "BoltzTraP2 interpolated the bands from 589 k-points that symmetry leaves distinct, and misses further points near the edges by about 1 meV. The crystal's lattice planes lie up to 10.6 Å apart, so each k-point near a band edge was put on a line of 12 across the zone, at right angles to those planes. As a check, the sums were repeated with lines of half as many, and with a Fourier series that is smoother from one line to the next, each time with other random shifts. That changes the given tables of Seebeck coefficients and conductivities by 5% or less, with a coefficient's size taken as at least 86 μV/K and at most 500. Any that it changes by over 5%, or doesn't give, is null, as is an axis's coefficient wherever its conductivity is. So is any mass or power factor that rests on one, or itself changes by over 10%, or whose best doping isn't settled."]}, "run_times": {"this_property": ["r²SCAN+SOC single point with band energies, 3 runs (16 atoms, 48 k-points): from 15 s (bands at 40 k-points) to 53 s (bands at 193 k-points) on 16 vCPUs (AMD EPYC), summing to 98 s.", "r²SCAN+SOC single point with band energies, 2 runs (16 atoms, 48 k-points, bands at 151 k-points): 85 s to 1.7 min each on 16 vCPUs (Intel Xeon).", "BoltzTraP2, band interpolation and Boltzmann transport, 3 runs (16 atoms, 12 bands): from 15 s (417 irreducible k-points) to 16 s (589 irreducible k-points) on 4 vCPUs (AMD EPYC), summing to 46 s.", "BoltzTraP2, band interpolation and search for valleys (16 atoms, 12 bands, 293 irreducible k-points): 3 s on 4 vCPUs (AMD EPYC).", "Together these used 79 vCPU-minutes."]}}